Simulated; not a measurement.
{"formula": "(CH3NH3)2KRuBr6", "space_group": "P-3m1", "property": "effective masses", "method": {"name": "r²SCAN+rVV10 without spin–orbit coupling or phonons, as the bare bands' conductivity masses, averaged over each edge's carriers at 300 K", "program": "The DFT code and BoltzTraP2 26.3.1"}, "notes": ["A carrier's mass is the harmonic mean over directions.", "The distance to the next band is the least at one k-point, among the states within 0.1 eV of the edge.", "The masses are averaged over magnetic domains.", "A density-of-states mass is that of one band with both spins which would hold as many carriers.", "The moments are held in their order, which a real crystal may have lost at 300 K. Another order, even of nearly the same energy, can halve or double a heavy mass.", "Values are capped at 50 mₑ. A heavier mass is only rough, and the interpolation's noise can make it far too light.", "The remaining notes are on the crystal's structure and ground state.", "Without a U, the gap in r²SCAN+rVV10 of a compound with moments on an open d shell can be several times too narrow.", "r²SCAN+rVV10 can choose the wrong magnetic order, or give one to a crystal that really has none."], "caution": "Some of these results are doubtful; see the notes after them.", "structure": {"cell": {"a": 7.3, "c": 7.631}, "sites": [["K", "1a", 0, 0, 0], ["Ru", "1b", 0, 0, 0.5], ["C", "2d", "1/3", "2/3", 0.1289], ["N", "2d", "1/3", "2/3", 0.3247], ["H", "6i", 0.4088, 0.5912, 0.3742], ["H", "6i", 0.4146, 0.5854, 0.083], ["Br", "6i", 0.1646, 0.8354, 0.6884]], "relaxed_in": "r²SCAN+rVV10", "starting_structure": "a calculated one from the Open Quantum Materials Database"}, "values": {"electron_mass_mₑ": 4.4, "electron_masses_by_direction_mₑ": {"in the ab plane": 2.9, "along c": "over 50"}, "electron_density_of_states_mass_mₑ": 3.7, "effective_density_of_conduction_states_at_300_K_per_cm3": 1.8e+20, "conduction_bottom_at": "Γ", "distance_to_the_next_conduction_band_of_its_spin_eV": 1.17, "distance_to_the_conduction_bottom_of_the_other_spin_eV": 0.94, "hole_mass_mₑ": 4.6, "hole_masses_by_direction_mₑ": {"in the ab plane": 3.6, "along c": 10}, "hole_density_of_states_mass_mₑ": 5.2, "effective_density_of_valence_states_at_300_K_per_cm3": 3e+20, "valence_top_at": "M", "distance_to_the_next_valence_band_of_its_spin_eV": 0.0, "distance_to_the_valence_top_of_the_other_spin_eV": 0.35}, "ground_state": {"method": "r²SCAN+rVV10", "program": "dft", "energy_above_hull_meV_per_atom": 54, "magnetic_order": "ferromagnetic", "kind_of_order_is_decided_in_this_method": false}, "notes_on_the_results": {"notes": ["Electrons, whose edge lies at Γ: 2.94 mₑ in the ab plane and 1500 along c, with a harmonic mean of 4.41. Their density-of-states mass, that of one band with both spins which would hold as many carriers as all their valleys do, is 3.69 mₑ. At the edge's own wavevector, the next band of its spin lies 1.85 eV higher. Among the states within 0.1 eV of the edge, that vertical distance falls to about 1.17 eV. The other spin's edge lies about 0.94 eV higher.", "The gap of these bands, 0.52 eV, is well under HSE06's, 1.96, so their edges may be other states than the real ones, or have other shapes.", "The remaining notes are on the crystal's structure and ground state.", "The magnetic order is undecided, since the lowest states are too close to rank with confidence. The spins lie 7.3 Å or more apart and hardly couple, so they would be paramagnetic at all but the lowest temperatures.", "A distortion to a lower symmetry strains the crystal by up to 0.2% and shifts atoms by up to 0.02 Å, which is averaged out in the structure that is given.", "The ground state leaves out spin–orbit coupling, which is strong on Ru, and can change or remove the moments, and with them the order and any gap."], "on_the_method": {"known_error": "We have no test on magnets or on bands as narrow as its electrons' and holes', whose masses depend strongly on the functional, and whose real carriers often hop as small polarons."}}, "run_times": {"this_property": ["r²SCAN+rVV10 single point with band energies, 5 runs (24 atoms, 5×5×5 k-mesh, spin-polarised): from 25 s (bands at 182 k-points) to 2.2 min (bands at 294 k-points) on 16 vCPUs (Intel Xeon), summing to 5.8 min.", "BoltzTraP2, band interpolation and Boltzmann transport (24 atoms, 5 bands, 482 irreducible k-points): 4 s on 4 vCPUs (Intel Xeon).", "Together these used 94 vCPU-minutes."]}}